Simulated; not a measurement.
{"formula": "Sr2Mg5Zn5", "space_group": "Pmmm", "property": "optical response and colour of a metal", "method": {"name": "r²SCAN", "program": "dft", "known_error": "In our tests on 21 metals, its reflectance near 633 nm missed the measured one by 4 percentage points in the median, but by 19 to 28 in copper, TiN and AuAl₂, and in an earlier test by 38 in VN."}, "notes": ["The spectrum is that of independent particles, without local fields or spin–orbit coupling. The free electrons' damping isn't calculated, but taken as 0.1 eV. The transitions between bands are smeared by 0.1 eV, and their lifetimes, which would smooth peaks and dips, are left out.", "A reflectance is a flat surface's at normal incidence, and the colour is that of its mirror reflection in daylight. They and ε are means over polarisations. The film is free-standing and has that mean ε, and the sunlight is AM1.5G. The sphere is far smaller than the wavelength, and a value for a range is a mean over photon energy.", "The lowest plasmon is taken as the first energy at which ε₁ rises through zero with an ε₂ under 2, or under 5 if that zero is sharp. The strongest peak of energy loss can lie far higher. Over 8 eV ε₁ often grazes zero, so the plasmon can be many eV wide, and another zero could have counted. Its energy hasn't been tested against measurement."], "values": {"unscreened_plasma_energy_of_free_electrons_eV": 5.36, "least_unscreened_plasma_energy_over_polarisations_eV": 4.68, "polarisation_of_plasmon_and_onset": "along a", "lowest_plasmon_eV": 10.71, "interband_onset_eV": null, "reflectance_percent": {"450 nm": 66, "550 nm": 69, "633 nm": 72, "650 nm": 71}, "permittivity_at_633_nm": {"ε1": -16, "ε2": 20}, "interband_ε2": {"0.5 eV": 45, "0.75 eV": 17, "1 eV": 21, "1.25 eV": 33, "1.5 eV": 31, "2 eV": 18, "3 eV": 8.8, "5 eV": 2.3}, "plasmonic_quality_−ε1/ε2_at_633_nm": 0.78, "colour_CIELAB": {"L*": 87, "a*": 1, "b*": 3, "C*": 3}, "sunlight_absorbed_by_an_opaque_piece_percent": 30, "daylight_through_a_10_nm_film_percent": 24, "width_of_hyperbolic_range_eV": 0.0, "absorption_of_a_small_sphere_in_water_um2_per_um3": {"400 to 700 nm": 16, "700 to 1350 nm": 4.5}, "mean_interband_ε2_from_800_to_2500_nm": 26}, "structure": {"cell": {"a": 4.542, "b": 5.74, "c": 10.205}, "sites": [["Sr", "1a", 0, 0, 0], ["Sr", "1g", 0, 0.5, 0.5], ["Mg", "1d", 0.5, 0, 0.5], ["Mg", "2q", 0, 0, 0.3178], ["Mg", "2r", 0, 0.5, 0.1656], ["Zn", "1f", 0.5, 0.5, 0], ["Zn", "4v", 0.5, 0.2534, 0.241]], "relaxed_in": "r²SCAN", "starting_structure": "a calculated one from the Alexandria database"}, "ground_state": {"method": "r²SCAN", "program": "dft", "energy_above_hull_meV_per_atom": 38, "magnetic_order": "none"}, "notes_on_the_results": {"notes": ["The free electrons' plasma energy is 5.36 eV (5.9 along a, 5.4 along b and 4.7 along c). The plasmon is given for light polarised along a, where the crystal conducts best. With the transitions between bands, the lowest plasmon lies at 10.71 eV, where that polarisation's ε₁ rises through zero and ε₂, with the free electrons' part, is 0.29.", "Up to 8 eV, the mean ε₂ of the transitions between bands has a local peak of 33 at 1.3 eV. For light polarised along a, the ε₂ of the transitions between bands is already over 1 at 0.3 eV, the lowest energy that is looked at, so no onset is given. A clear window, in which it stays under 1 just above the plasmon, is looked for only where the plasmon lies under 5 eV.", "At 633 nm, depending on the polarisation, it reflects 75% along a, 73% along b and 68% along c, a contrast of 7 points.", "The absorption of a small sphere of it in water has no strong, clear peak between 0.5 and 5 eV, but rises to 215 μm² per μm³ by 5 eV. The sphere's plasmon needs ε₁ near −3.5 and a small ε₂."]}, "run_times": {"this_property": ["r²SCAN single point with independent-particle optics (12 atoms, 252 k-points, 126-point k-mesh for the optics, 154 bands, k·p interpolation between the k-points): 1.9 min on 4 vCPUs (AMD EPYC)."]}}